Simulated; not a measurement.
{"property": "core-level binding energies and their shifts (XPS)", "surface": "Ru(0001), with a quarter layer of O in hcp hollows (2×2)", "species": "CF (carbon monofluoride), adsorbed whole. Its C is bonded to 3 Ru of the surface, in a hollow with an atom of the next layer beneath it.", "structure_from": "r²SCAN+rVV10 in our DFT code relaxed it, after a search with a learned potential. It's the lowest structure found in which the adsorbate stays whole, but the search also met a lower product of a reaction. In that functional it lies at -4.97 eV from the clean slab and the free adsorbate.", "series": ["Core levels after adsorption of CFx on Ru(0001), with a quarter layer of O in hcp hollows (2×2), changing the number of F", "Core levels after adsorption of CF on the metals, nitrides and oxides that meet in selective deposition, changing the surface", "Core levels after adsorption of CF on Ru(0001), changing how the surface is ended"], "slab": "The slab was cut from the bulk crystal, with 4 atomic layers. The lowest 2 are held at the bulk's places. Here its cell has 64 Ru, 4 O, C and F in all, on 1.01 nm², which makes 0.99 of the added species per nm².", "definition": "A binding energy is the energy that takes one electron out of that atom's core shell, with the other electrons relaxed and the nuclei held, as in the main line of an X-ray photoelectron spectrum (XPS). It counts from the Fermi level. For a shift from a gas, the clean face's work function is added. A shift is this line less the other, so that a positive one is a higher binding energy. Its initial-state part is the change in the depth of the shell's Kohn–Sham level without a hole, and its final-state part is the rest, which is negative where the hole is better screened. Satellites, multiplets and vibrations are left out.", "method": "Plane-wave PAW DFT in VASP 6.6.1, in r²SCAN, RPBE and PBEsol, all on that one structure, with a cutoff of 450 eV, real-space projectors, Gaussian smearing of 0.15 eV, a shifted 3×3 mesh, and the Coulomb kernel cut off across the vacuum. The PAW files are Ru, O, C and F. Each energy is the difference of two self-consistent total energies, with and without the hole (ΔSCF). The hole is spherical and has no spin, and the rest of the core is frozen. The runs have no spin. The electron goes to the Fermi level. Our own classical correction, for a charge and its mirror image with the calculated dipole, takes out the repulsion of the hole's periodic images. Charges are Bader's, from critic2, and count the hole's own. They're only a rough guide to a shift, since a hole makes its atom's basin swell, and the border between two atoms of one element moves easily. So a species' gain of Bader electrons overstates what the hole draws from the slab, most of all where its atom is bonded to the surface. A bond here is a distance within about 0.4 Å of the sum of two covalent radii.", "scale": "The calculation gives only differences, so each functional is made to match one measured line of each element, which no shift depends on: C 1s at 290.84 eV in CH4 gas (as given by Wang and Chong, 2025); F 1s at 694.31 eV in HF gas (as given by Beach, 1985); Ru 3d5/2 at 280 eV from the Fermi level in ruthenium (as given by the X-Ray Data Booklet).", "known_errors": "Our lab check was on faces of metals, clean and with atoms or small molecules. r²SCAN missed 19 measured shifts of the substrate's own top atoms by 0.07 eV on average, or 20% of their mean size (RPBE by 0.06 eV and PBEsol by 0.06 eV), and by 0.1 at most, and had the right sign in 15 of the 15 of 0.2 eV or more. It missed 34 binding energies by 0.20 eV on average, or 0.05% (RPBE by 0.26 eV and PBEsol by 0.27 eV), and by 0.7 at most. In a change of those from one species or surface to another it missed by 0.29 eV, or 23% of the changes' mean size. That met our own marks. It had no case like this one, with such a species on this sort of substrate, so these values' errors may be larger. On the molecules by which we chose the PAW files, r²SCAN's shifts differed on average from those of all-electron PySCF, whose whole core relaxes, by 0.05 eV for C (1%; 10 molecules; 0.03 eV in the final-state part alone), 0.03 eV for F (3%; 8 molecules; 0.01 eV in the final-state part alone) and 0.34 eV for Ru (5%; 3 molecules; 0.07 eV in the final-state part alone). In tests on Al, Cu or Ru, a line moved by 0.02 eV on average and 0.07 at most with the holes twice as far apart, at the same coverage (6 holes, in PBEsol); by 0.01 eV on average and 0.02 at most with a finer k-mesh (6 holes, in PBEsol); by 0.04 eV on average and 0.14 at most with a cutoff of 600 eV and exact projectors (6 holes, in r²SCAN). At the top of a tall species the holes' distance moved one by 0.11 eV. No thicker slab of a metal was tested. No shift of a surface species from a free molecule was checked against measurements, and such a one also has the error of the face's vacuum level. The lines are for this coverage, and include the field of the species in the other cells. In three PBEsol tests outside metals, a quarter of the coverage moved a line by 0.14 to 0.37 eV, or 14 to 27% of the species' change to the vacuum level. A line also depends on its structure: bonds 0.02 Å shorter moved one molecule's Hf 4f by 0.22 eV.", "substrate": {"about": "Its own lines are of a hole in a supercell of 96 atoms of the bulk crystal, at the slab's calculated lattice. The scales' crystals have lattices of their own, so even a pure metal's line can differ a little from the one that sets its scale.", "binding_energy_eV": {"Ru 3d5/2": {"r²SCAN": 279.99, "RPBE": 280.0, "PBEsol": 279.99}}, "clean_face's_work_function_eV": {"r²SCAN": 5.21, "RPBE": 5.02, "PBEsol": 5.3}, "work_function_with_the_species_in_r²SCAN_eV": 5.41}, "lines": [{"line": "C 1s", "atom": "C1", "which_is": "C in CF, bonded to F, and to 3 Ru of the surface", "atoms_like_it_with_itself": 1, "bond_lengths_ang": {"F": [1.32], "surface Ru": [2.0, 2.0, 2.0]}, "height_over_the_clean_face's_outermost_heavy_atom_ang": 0.1, "binding_energy_eV": {"r²SCAN": 284.92, "RPBE": 284.97, "PBEsol": 285.17}, "shifts": [{"from": "free CH4's C bonded to 4 H", "eV": {"r²SCAN": -0.7, "RPBE": -0.85, "PBEsol": -0.36}, "initial-state_part_in_r²SCAN_eV": 4.4, "final-state_part_in_r²SCAN_eV": -5.1}], "in_r²SCAN": {"bader_charge_without_and_with_the_hole_e": [0.26, -0.26], "species'_gain_of_bader_electrons_with_the_hole": 1.24, "correction_for_the_hole's_images_already_included_eV": 0.0}}, {"line": "F 1s", "atom": "F2", "which_is": "F in CF, bonded to C", "atoms_like_it_with_itself": 1, "bond_lengths_ang": {"C": [1.32]}, "height_over_the_clean_face's_outermost_heavy_atom_ang": 1.5, "binding_energy_eV": {"r²SCAN": 685.69, "RPBE": 685.75, "PBEsol": 685.76}, "shifts": [{"from": "free HF's F bonded to H", "eV": {"r²SCAN": -3.4, "RPBE": -3.54, "PBEsol": -3.25}, "initial-state_part_in_r²SCAN_eV": 1.74, "final-state_part_in_r²SCAN_eV": -5.14}], "in_r²SCAN": {"bader_charge_without_and_with_the_hole_e": [-0.64, 0.02], "species'_gain_of_bader_electrons_with_the_hole": 0.77, "correction_for_the_hole's_images_already_included_eV": -0.03}}, {"line": "Ru 3d5/2", "atom": "Ru3", "which_is": "surface Ru bonded to O and 9 Ru, and to C of the species", "atoms_like_it_with_itself": 2, "bond_lengths_ang": {"O": [2.04], "Ru": "2.60 to 2.83", "species C": [2.0]}, "height_over_the_clean_face's_outermost_heavy_atom_ang": -1.1, "binding_energy_eV": {"r²SCAN": 280.11, "RPBE": 280.1, "PBEsol": 280.09}, "shifts": [{"from": "the substrate's own line", "eV": {"r²SCAN": 0.12, "RPBE": 0.11, "PBEsol": 0.1}, "initial-state_part_in_r²SCAN_eV": 0.14, "final-state_part_in_r²SCAN_eV": -0.02}], "in_r²SCAN": {"bader_charge_without_and_with_the_hole_e": [0.33, 0.0], "correction_for_the_hole's_images_already_included_eV": 0.0}}, {"line": "Ru 3d5/2", "atom": "Ru4", "which_is": "surface Ru bonded to 9 Ru, and to C of the species", "atoms_like_it_with_itself": 1, "bond_lengths_ang": {"Ru": "2.61 to 2.75", "species C": [2.0]}, "height_over_the_clean_face's_outermost_heavy_atom_ang": -1.1, "binding_energy_eV": {"r²SCAN": 279.59, "RPBE": 279.61, "PBEsol": 279.6}, "shifts": [{"from": "the substrate's own line", "eV": {"r²SCAN": -0.41, "RPBE": -0.39, "PBEsol": -0.39}, "initial-state_part_in_r²SCAN_eV": -0.35, "final-state_part_in_r²SCAN_eV": -0.06}], "in_r²SCAN": {"bader_charge_without_and_with_the_hole_e": [0.13, -0.19], "correction_for_the_hole's_images_already_included_eV": 0.0}}], "agreement_of_the_functionals": {"shifts_whose_sign_they_agree_on": 3, "shifts_whose_sign_they_disagree_on": 0, "other_shifts_within_0.1_eV_of_zero_in_one_or_more": 1, "their_mean_span": "0.20 eV, or 18% of the shifts' mean size"}, "clean_face's_top_atoms'_binding_energies_in_r²SCAN_eV": ["Ru bonded to O and 9 Ru, 1.1 Å deep: 280.10", "Ru bonded to 9 Ru, 1.2 Å deep: 279.49", "Ru bonded to 12 Ru, 3.2 Å deep: 280.20"], "structure": {"about": "In Å, with z along the outward normal. The atoms with lines are numbered, and the rest of the species and the slab's nearest atoms follow.", "cell_ang": [[10.788, 0.0, 0.0], [-5.394, 9.343, 0.0], [0.0, 0.0, 19.0]], "atoms": ["C1 0.00 0.00 0.00", "F2 0.05 -0.03 1.32", "Ru3 -0.09 1.60 -1.21", "Ru4 1.33 -0.77 -1.29", "Ru -1.43 -0.72 -1.21", "O 1.39 2.45 -0.10", "Ru -2.69 1.55 -1.29", "Ru 1.29 -2.33 -3.38", "Ru 2.67 0.04 -3.38", "Ru -0.08 0.04 -3.37", "Ru -1.39 2.33 -3.38", "Ru -1.39 3.91 -1.38", "Ru 2.57 -3.12 -1.28", "Ru 3.99 -0.66 -1.28", "Ru 1.30 2.36 -3.42", "Ru 0.02 -3.15 -1.28", "Ru 2.74 1.55 -1.28", "Ru 1.30 4.01 -1.29", "O -1.43 -2.43 -0.10", "O 4.00 -2.31 -0.15"]}, "run_times": ["the ground state of a slab in VASP, in PBEsol and then RPBE and then r²SCAN (70 atoms): 1,100 s on 16 vCPUs (AMD EPYC).", "a core hole of a slab in VASP, in PBEsol and then RPBE and then r²SCAN, 4 runs (70 atoms): 1,339 to 1,614 s each on 16 vCPUs (AMD EPYC, Intel Xeon)."]}